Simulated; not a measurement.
{"material": "amorphous SiO₂/largely crystalline HfO₂ with an oxide layer of 75% Lu and 25% Sc", "family": "dipole layers between amorphous silica and largely crystalline hafnia", "design": {"dopant": "Sc", "codopant": "Lu", "share": 75}, "added_cations_1e14_per_cm2": {"Lu": 5.44, "Sc": 1.81}, "method": "Learned potentials made this structure. NEP89 quenched the two films, and PET-MAD relaxed them, and then, with every mass set to 25 u, melted the middle of the stack at 5000 K, held it at 3200 K for 4.5 ps, cooled it to 1400 K in 9 ps and then to 100 K, and relaxed it. r²SCAN at 500 eV (PAW, Γ point, dipole correction) then relaxed it for up to 12 steps, towards 0.12 eV/Å. Atoms tagged 0 stayed where the potentials put them, and those tagged 2 moved as one body. The undoped stacks' and crystalline oxides' values were calculated beforehand in the DFT code, with the same PAW files. A threshold shift is the vacuum step of a blank, which is the same stack with a layer of HfO₂, less this stack's.", "check_against_measurements": "This method missed its check: for six elements, differences between mean shifts were 0.32 V off, where 0.25 was allowed and predicting no change gives 0.44. That supports a large change's direction, and not its size. The other quantities are unchecked. No measured shift was compared for Lu. Measured with Sc alone, in other stacks: −0.05 V for a whole film of its oxide, with fixed charge taken out (Adachi et al., ECS Transactions 11(4), 157, 2007).", "limits": "There is no silicon channel, gate metal or fixed charge, and the layer was put at the interface by hand. The potentials have no explicit long-range electrostatics. PET-MAD's energies favour large dipoles more than r²SCAN's do, so it probably exaggerates differences between layers. The slab's free faces can set its gap. The melt's height is fixed by an assumed volume for each oxide, which the added thickness mostly repeats.", "note": "This is one small glass. Its step scatters from glass to glass by 0.6 to 1.2 V, depending on the layer, so only the mean of many is a prediction. A state's shares are as the DFT code divides it among the atoms, and another division would give other shares.", "zero_of_the_shifts": "The blank only adds HfO₂ to HfO₂, which should shift nothing, yet its vacuum step lies 0.26 ± 0.05 V from that of the stack with no layer, for an unknown cause. So the zero of these shifts is unsure by about that much, and those from the blank were mostly more negative than the measured ones. This layer's mean shift is negative from the blank and positive from the stack with no layer, so the calculation doesn't show which way it moves a threshold.", "threshold_shift_of_all_cells_V": {"mean": -0.256, "standard_error": 0.078, "cells": 124, "mean_from_the_stack_with_no_layer": 0.012}, "r2SCAN": {"vacuum_step_hafnia_less_silica_eV": -0.473, "slab_gap_eV": 4.136, "highest_filled_state_shares": {"O": 0.95, "Si": 0.0, "Hf": 0.05, "Lu": 0.0, "Sc": 0.0}, "lowest_empty_state_shares": {"O": 0.43, "Si": 0.02, "Hf": 0.46, "Lu": 0.04, "Sc": 0.05}, "threshold_shift_V": -1.204, "largest_force_left_eV_per_angstrom": 0.061, "dopants": {"Lu": {"effective_coordination_number": 5.55, "oxygen_bond_angstrom": 2.229, "share_of_its_oxygens_on_Si": 0.5, "share_of_its_oxygens_on_Hf": 0.5}, "Sc": {"effective_coordination_number": 5.19, "oxygen_bond_angstrom": 2.109, "share_of_its_oxygens_on_Si": 0.45, "share_of_its_oxygens_on_Hf": 0.55}}, "Si_O_Si_bridges": 39, "oxygens_on_one_Si": 18, "O_O_bonds": 0}, "structure_from_the_learned_potentials": {"cell_angstrom": [10.5, 10.5, 29.0], "elements": "O O O O Si O O Si Si Si O O Si O O O O Si Si O O O O O Si Si O Si O O O O O Si Si Si O Si Si Si Si O O O O O O Si O O O O O O O O O O Si Si Si O O Si O O Si O O O Si O O O Hf O O Hf O O O Hf O O Hf O Hf Hf O O O O Hf Hf Hf O O O Hf Hf O O O O O O O Hf Hf Hf Hf O O Hf Hf O O O O Hf O O Hf Hf O Hf O Hf O O O Hf O O O O O O Hf O O O O O Lu O Sc Lu Lu O Lu O O Lu O O O O O O Sc O O Lu", "tags": "01001011111001110110111010011010100000000111001001101010000100000110111021211212122221222112111221122222221111111222111112112112121212122222121111111111111111111111", "positions_angstrom": [[6.782, 2.084, 7.569], [5.08, 9.034, 10.154], [2.41, 1.189, 8.366], [6.141, 0.869, 5.329], [10.087, 10.278, 11.268], [6.708, 7.78, 6.597], [4.022, 2.627, 12.888], [0.359, 4.598, 12.312], [9.807, 4.914, 9.741], [5.47, 7.525, 10.685], [3.866, 5.178, 12.376], [4.824, 8.987, 5.45], [7.979, 6.825, 7.016], [5.663, 10.48, 12.398], [4.825, 6.275, 9.819], [0.552, 4.459, 10.708], [10.348, 5.186, 8.251], [2.368, 0.305, 9.799], [8.595, 7.625, 9.969], [9.706, 1.882, 7.971], [9.215, 0.937, 10.417], [7.099, 7.539, 10.556], [9.401, 6.332, 10.428], [5.014, 4.557, 7.766], [5.151, 10.493, 10.877], [10.426, 5.354, 6.635], [1.465, 5.712, 6.184], [4.742, 0.486, 16.503], [2.272, 9.273, 9.292], [2.702, 5.34, 8.461], [8.583, 3.893, 9.876], [10.083, 3.88, 6.079], [1.475, 3.721, 13.05], [9.359, 0.531, 8.806], [7.016, 2.098, 5.956], [4.957, 0.007, 6.057], [5.346, 5.989, 5.507], [6.513, 0.741, 8.426], [1.21, 9.049, 8.089], [5.143, 7.518, 6.117], [9.977, 2.309, 6.425], [5.074, 7.586, 12.26], [0.753, 7.978, 14.745], [2.786, 3.67, 18.435], [9.336, 6.486, 6.14], [7.905, 10.429, 8.444], [1.075, 0.316, 10.833], [2.366, 6.455, 7.334], [0.948, 1.643, 6.09], [3.646, 0.623, 10.712], [6.129, 1.019, 9.992], [7.331, 5.355, 7.205], [9.442, 8.889, 10.666], [8.602, 1.874, 5.616], [4.162, 3.725, 10.216], [1.222, 7.476, 7.88], [6.362, 3.542, 5.556], [3.753, 7.246, 6.98], [2.174, 0.802, 6.77], [10.178, 6.929, 14.084], [5.979, 4.816, 6.486], [10.334, 9.829, 8.365], [5.356, 10.391, 7.655], [4.13, 4.898, 9.082], [1.809, 9.721, 6.742], [0.325, 6.176, 12.8], [4.479, 3.81, 11.837], [3.577, 0.885, 5.95], [4.767, 4.556, 15.087], [6.097, 3.742, 12.196], [7.448, 7.628, 14.968], [8.545, 7.534, 8.335], [7.664, 5.429, 21.844], [7.228, 3.429, 15.919], [2.412, 6.548, 22.141], [5.789, 1.415, 19.99], [9.221, 0.07, 15.657], [9.414, 1.296, 22.142], [8.386, 9.399, 18.67], [7.662, 7.955, 21.652], [0.485, 2.486, 15.206], [4.162, 3.964, 23.241], [4.154, 2.708, 21.658], [5.912, 7.921, 23.604], [2.412, 1.299, 22.142], [9.716, 5.68, 15.037], [5.914, 6.547, 22.136], [4.161, 9.214, 23.239], [2.415, 5.114, 23.671], [6.684, 6.331, 14.419], [2.279, 0.318, 13.961], [0.659, 7.954, 21.655], [4.786, 6.22, 13.775], [2.388, 2.33, 14.128], [4.127, 2.56, 19.483], [5.915, 5.113, 23.664], [0.66, 2.705, 21.66], [2.783, 8.848, 18.648], [6.779, 0.117, 18.843], [5.913, 1.297, 22.141], [9.413, 2.669, 23.613], [2.41, 7.921, 23.61], [5.912, 10.361, 23.667], [2.413, 10.363, 23.669], [4.162, 0.182, 21.849], [7.662, 2.705, 21.657], [1.99, 5.295, 16.483], [3.883, 4.66, 16.932], [7.509, 3.594, 17.832], [2.139, 0.238, 18.329], [4.199, 7.539, 19.428], [3.652, 7.546, 14.634], [2.897, 2.883, 15.963], [0.662, 9.21, 23.24], [7.663, 9.209, 23.238], [9.413, 10.36, 23.669], [7.77, 5.563, 18.351], [7.978, 7.553, 16.495], [5.878, 6.505, 20.038], [9.695, 0.217, 17.645], [9.461, 7.017, 19.895], [7.663, 0.18, 21.85], [7.534, 7.431, 19.352], [1.145, 3.39, 16.965], [9.412, 7.918, 23.607], [0.797, 7.952, 19.541], [8.258, 1.634, 18.312], [7.664, 3.963, 23.237], [5.462, 3.645, 18.177], [9.412, 5.112, 23.667], [3.973, 1.164, 17.798], [0.663, 3.962, 23.244], [0.416, 9.901, 19.18], [5.912, 2.672, 23.609], [4.096, 6.58, 17.636], [0.663, 0.178, 21.849], [0.665, 5.427, 21.851], [2.411, 2.672, 23.614], [9.415, 6.546, 22.138], [4.154, 7.957, 21.655], [1.129, 9.983, 16.643], [4.162, 5.431, 21.85], [0.612, 7.34, 17.683], [5.856, 8.845, 19.16], [7.912, 10.447, 13.973], [9.639, 3.981, 17.121], [5.833, 2.893, 14.305], [9.487, 6.169, 17.103], [4.399, 9.54, 13.999], [3.915, 9.644, 16.171], [7.928, 2.86, 11.504], [4.906, 1.204, 15.035], [0.648, 1.677, 17.948], [9.128, 3.508, 14.822], [6.265, 0.316, 16.995], [7.654, 2.036, 13.676], [2.401, 6.755, 20.052], [2.635, 1.287, 19.992], [9.392, 3.91, 12.692], [9.826, 10.389, 12.852], [0.571, 10.041, 14.734], [8.797, 7.88, 13.96], [6.524, 8.966, 14.652], [2.403, 7.725, 16.459]]}, "structure_after_r2SCAN": {"cell_angstrom": [10.5, 10.5, 29.0], "elements": "O O O O Si O O Si Si Si O O Si O O O O Si Si O O O O O Si Si O Si O O O O O Si Si Si O Si Si Si Si O O O O O O Si O O O O O O O O O O Si Si Si O O Si O O Si O O O Si O O O Hf O O Hf O O O Hf O O Hf O Hf Hf O O O O Hf Hf Hf O O O Hf Hf O O O O O O O Hf Hf Hf Hf O O Hf Hf O O O O Hf O O Hf Hf O Hf O Hf O O O Hf O O O O O O Hf O O O O O Lu O Sc Lu Lu O Lu O O Lu O O O O O O Sc O O Lu", "tags": "01001011111001110110111010011010100000000111001001101010000100000110111021211212122221222112111221122222221111111222111112112112121212122222121111111111111111111111", "positions_angstrom": [[6.782, 2.084, 7.569], [5.11, 8.956, 10.079], [2.41, 1.189, 8.366], [6.141, 0.869, 5.329], [10.125, 10.176, 11.217], [6.708, 7.78, 6.597], [4.023, 2.349, 12.718], [0.39, 4.236, 12.14], [9.744, 4.794, 9.683], [5.504, 7.465, 10.654], [3.792, 4.946, 12.266], [4.824, 8.987, 5.45], [7.979, 6.825, 7.016], [5.724, 10.278, 12.327], [4.862, 6.224, 9.796], [0.504, 4.202, 10.53], [10.348, 5.186, 8.251], [2.386, 0.285, 9.779], [8.624, 7.534, 9.967], [9.706, 1.882, 7.971], [9.226, 0.857, 10.423], [7.133, 7.496, 10.576], [9.368, 6.201, 10.412], [5.014, 4.557, 7.766], [5.181, 10.397, 10.834], [10.426, 5.354, 6.635], [1.465, 5.712, 6.184], [4.782, 0.073, 16.272], [2.288, 9.257, 9.274], [2.702, 5.34, 8.461], [8.49, 3.805, 9.762], [10.083, 3.88, 6.079], [1.495, 3.282, 12.771], [9.359, 0.531, 8.806], [7.016, 2.098, 5.956], [4.957, 0.007, 6.057], [5.346, 5.989, 5.507], [6.513, 0.741, 8.426], [1.21, 9.049, 8.089], [5.143, 7.518, 6.117], [9.977, 2.309, 6.425], [5.037, 7.448, 12.202], [0.838, 7.569, 14.547], [2.797, 3.187, 18.189], [9.336, 6.486, 6.14], [7.905, 10.429, 8.444], [1.095, 0.289, 10.812], [2.366, 6.455, 7.334], [0.948, 1.643, 6.09], [3.689, 0.541, 10.668], [6.149, 0.989, 10.001], [7.331, 5.355, 7.205], [9.515, 8.784, 10.602], [8.602, 1.874, 5.616], [4.146, 3.62, 10.099], [1.222, 7.476, 7.88], [6.362, 3.542, 5.556], [3.753, 7.246, 6.98], [2.174, 0.802, 6.77], [10.253, 6.524, 13.922], [5.979, 4.816, 6.486], [10.334, 9.829, 8.365], [5.356, 10.391, 7.655], [4.13, 4.898, 9.082], [1.809, 9.721, 6.742], [0.418, 5.798, 12.638], [4.43, 3.591, 11.724], [3.577, 0.885, 5.95], [4.82, 4.225, 14.915], [6.046, 3.57, 12.097], [7.534, 7.236, 14.764], [8.545, 7.534, 8.335], [7.693, 4.892, 21.552], [7.234, 2.992, 15.721], [2.441, 6.012, 21.849], [5.804, 0.913, 19.712], [9.23, -0.335, 15.48], [9.443, 0.76, 21.85], [8.431, 8.921, 18.458], [7.691, 7.419, 21.36], [0.511, 2.031, 14.945], [4.191, 3.428, 22.949], [4.183, 2.171, 21.366], [5.942, 7.384, 23.312], [2.441, 0.763, 21.85], [9.777, 5.268, 14.855], [5.943, 6.01, 21.844], [4.191, 8.677, 22.946], [2.444, 4.578, 23.378], [6.792, 5.951, 14.15], [2.321, -0.138, 13.728], [0.688, 7.418, 21.362], [4.859, 5.875, 13.632], [2.366, 1.886, 13.886], [4.154, 2.094, 19.226], [5.945, 4.576, 23.372], [0.69, 2.169, 21.367], [2.82, 8.383, 18.409], [6.823, -0.368, 18.594], [5.943, 0.76, 21.848], [9.442, 2.133, 23.32], [2.439, 7.385, 23.318], [5.942, 9.824, 23.375], [2.443, 9.826, 23.376], [4.191, -0.354, 21.556], [7.691, 2.168, 21.364], [1.977, 4.84, 16.309], [3.886, 4.236, 16.728], [7.521, 3.12, 17.628], [2.187, -0.227, 18.073], [4.236, 7.07, 19.171], [3.709, 7.141, 14.496], [2.936, 2.48, 15.671], [0.692, 8.674, 22.947], [7.692, 8.673, 22.945], [9.443, 9.823, 23.377], [7.788, 5.058, 18.12], [8.023, 7.08, 16.302], [5.904, 6.016, 19.754], [9.737, -0.243, 17.448], [9.504, 6.508, 19.579], [7.692, -0.356, 21.558], [7.563, 6.962, 19.081], [1.182, 2.929, 16.732], [9.441, 7.382, 23.315], [0.842, 7.482, 19.274], [8.3, 1.153, 18.098], [7.694, 3.426, 22.945], [5.468, 3.193, 17.94], [9.441, 4.576, 23.374], [3.995, 0.756, 17.537], [0.692, 3.425, 22.951], [0.474, 9.436, 18.941], [5.941, 2.136, 23.316], [4.118, 6.14, 17.381], [0.692, -0.358, 21.557], [0.694, 4.89, 21.558], [2.441, 2.135, 23.322], [9.444, 6.009, 21.845], [4.183, 7.42, 21.362], [1.166, 9.528, 16.409], [4.191, 4.894, 21.557], [0.628, 6.93, 17.416], [5.886, 8.372, 18.895], [7.871, 10.162, 13.842], [9.666, 3.492, 16.89], [5.824, 2.551, 14.135], [9.538, 5.684, 16.939], [4.402, 9.123, 13.791], [3.938, 9.241, 15.956], [7.862, 2.676, 11.364], [4.959, 0.807, 14.82], [0.7, 1.211, 17.698], [9.151, 3.098, 14.638], [6.304, -0.132, 16.753], [7.654, 1.754, 13.456], [2.433, 6.25, 19.759], [2.674, 0.795, 19.729], [9.41, 3.601, 12.533], [9.841, 10.188, 12.786], [0.58, 9.623, 14.536], [8.897, 7.494, 13.785], [6.594, 8.564, 14.465], [2.434, 7.334, 16.253]]}, "run_times": ["melt and quench of 2 cells with the learned potential PET-MAD, 64 runs (164 atoms): 2,024 to 5,140 s each on 4 vCPUs (AMD EPYC, Intel Xeon).", "r²SCAN relaxation, 128 runs (164 atoms): 130 to 1,020 s each on 16 vCPUs (AMD EPYC, Intel Xeon).", "HSE06 single point, 4 runs (164 atoms): 425 to 596 s each on 16 vCPUs (AMD EPYC)."]}